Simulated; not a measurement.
{"series": "Loss of CH2Ph from M(CH2Ph)Cl2 as a radical, in the gas", "what_changes": "the central atom, M", "about": "These values are gathered from the members' own records, and the series may have further members that aren't given here. A pair of members is compared in the methods that have both. The methods disagree on it if two put it in opposite orders, each by more than any stated margin, and it's otherwise too close to tell if one is within that margin. Signs are counted likewise. A percentage is null where the mean size is within the margin. Agreement between methods doesn't show that they're right.", "quantities": [{"quantity": "the reaction's enthalpy at 298 K, in kJ/mol", "methods_and_checks": ["Single points, in Gaussian bases, on PBE0-D3(BJ) structures, with shared vibrational and spin–orbit terms. CCSD(T) is in a triple-zeta basis, with MP2's correction to quadruple zeta. A member may never have been made. The check that follows covers only the members that are marked as within it. On 36 measured main-group bond enthalpies (nearly all to H, halogens or alkyls, and none of them to Ga or In), ωB97M-V is off by a mean of 10 kJ/mol (3.1%), and passes the marks that were set beforehand."], "members": [{"member": "B(CH2Ph)Cl2", "ωB97M-V": 392.4, "PBE0-D3(BJ)": 369.7, "r²SCAN-D4": 345.2, "ωB97M(2)": 392.9, "CCSD(T)": 382.6}, {"member": "Al(CH2Ph)Cl2", "ωB97M-V": 300.6, "PBE0-D3(BJ)": 278.0, "r²SCAN-D4": 263.5, "ωB97M(2)": 298.1, "CCSD(T)": 293.4}, {"member": "Ga(CH2Ph)Cl2", "ωB97M-V": 257.4, "PBE0-D3(BJ)": 247.6, "r²SCAN-D4": 232.0, "ωB97M(2)": 266.7, "CCSD(T)": 267.1}, {"member": "In(CH2Ph)Cl2", "ωB97M-V": 209.8, "PBE0-D3(BJ)": 197.5, "r²SCAN-D4": 180.9, "ωB97M(2)": 215.7, "CCSD(T)": 212.5}], "agreement": {"margin": 4.0, "all methods": {"on_each_member's_sign": {"agree": 4, "disagree": 0}, "on_each_pair's_order": {"agree": 6, "disagree": 0}}, "PBE0-D3(BJ) against ωB97M-V": {"on_each_member's_sign": {"agree": 4, "disagree": 0}, "on_each_pair's_order": {"agree": 6, "disagree": 0}, "mean_difference": -16.9, "mean_absolute_difference_as_percent_of_the_mean_size": 5.8, "mean_absolute_difference_in_changes_between_members_as_percent_of_their_mean_size": 8.3}, "r²SCAN-D4 against ωB97M-V": {"on_each_member's_sign": {"agree": 4, "disagree": 0}, "on_each_pair's_order": {"agree": 6, "disagree": 0}, "mean_difference": -34.6, "mean_absolute_difference_as_percent_of_the_mean_size": 11.9, "mean_absolute_difference_in_changes_between_members_as_percent_of_their_mean_size": 12.5}, "ωB97M(2) against ωB97M-V": {"on_each_member's_sign": {"agree": 4, "disagree": 0}, "on_each_pair's_order": {"agree": 6, "disagree": 0}, "mean_difference": 3.3, "mean_absolute_difference_as_percent_of_the_mean_size": 1.6, "mean_absolute_difference_in_changes_between_members_as_percent_of_their_mean_size": 6.9}, "CCSD(T) against ωB97M-V": {"on_each_member's_sign": {"agree": 4, "disagree": 0}, "on_each_pair's_order": {"agree": 6, "disagree": 0}, "mean_difference": -1.15, "mean_absolute_difference_as_percent_of_the_mean_size": 2.5, "mean_absolute_difference_in_changes_between_members_as_percent_of_their_mean_size": 11.6}}}, {"quantity": "the length of the bond that breaks, in Å", "methods_and_checks": ["Relaxed in PBE0-D3(BJ), in the DFT code. On 33 measured gas-phase bond lengths, PBE0-D3(BJ) is off by a mean of 0.009 Å (0.5%), and passes the marks that were set beforehand."], "members": [{"member": "B(CH2Ph)Cl2", "PBE0-D3(BJ)": 1.563}, {"member": "Al(CH2Ph)Cl2", "PBE0-D3(BJ)": 1.941}, {"member": "Ga(CH2Ph)Cl2", "PBE0-D3(BJ)": 1.951}, {"member": "In(CH2Ph)Cl2", "PBE0-D3(BJ)": 2.156}]}]}